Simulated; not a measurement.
{"formula": "HgZnSe2", "space_group": "Pmn2_1", "property": "Seebeck coefficient against doping and temperature", "of": {"carriers": "electrons"}, "method": {"name": "Boltzmann equation at a constant relaxation time, on r²SCAN's bands with spin–orbit coupling and without rVV10", "program": "The DFT code and BoltzTraP2 26.3.1", "known_error": "In our tests on 18 doped crystals with gaps under 1 eV in r²SCAN, it missed 76 measured coefficients by 24 μV/K in the median, and nine in ten by under 100. Our checks add no k-points between the lines that a note describes, so a value can occasionally be off by several times what they show, above all where many bands cross near an edge, as in a supercell."}, "notes": ["The undoped values hang on the gap, and the coefficient above all on the assumption that electrons and holes have the same relaxation time. At 300 K they hold only for a perfect crystal, since a real one's defects can outnumber so few carriers.", "Each mass is that of one parabolic band with as many electrons and the same conductivity or Seebeck coefficient. Those are of the electrons alone, and count the undoped crystal's own among them.", "The values without an axis are for grains of all orientations side by side.", "While one sign of carrier conducts, the coefficient depends on how the relaxation time changes with energy, and not on its length. The second set of values has scattering in proportion to the density of states, which in doped crystals missed measurements by more, nearly always falling short, and sometimes had the wrong sign.", "The highest power factor is sought among the dopings of 10¹⁷ to 10²¹ per cm³ that give the coefficient the carriers' own sign, and leave the Fermi level within 0.5 eV of the gap.", "Doping only moves the Fermi level in the static crystal's bands, which is crude at 10²¹ per cm³. Phonon drag and polarons are left out, and whether the crystal can be so doped or so heated isn't calculated."], "caution": "Some of these results are doubtful; see the notes after them.", "values": {"net_doping_per_cm3": [1e+18, 1e+19, 1e+20, 1e+21], "seebeck_coefficient_microvolt_per_K": {"300 K": [-136, -46, null, null], "600 K": [-210, -91, null, null], "900 K": [-162, -130, null, null]}, "seebeck_coefficient_with_scattering_by_density_of_states_microvolt_per_K": {"300 K": [null, -9, null, null], "600 K": [null, -28, null, null], "900 K": [-136, -53, null, null]}, "seebeck_coefficient_by_axis_microvolt_per_K": {"a": {"300 K": [-134, -44, null, null], "600 K": [-197, -89, null, null], "900 K": [-114, -124, null, null]}, "b": {"300 K": [null, -46, null, null], "600 K": [null, -92, null, null], "900 K": [-205, -133, null, null]}, "c": {"300 K": [-138, -47, null, null], "600 K": [-214, -93, null, null], "900 K": [-174, -132, null, null]}}, "conductivity_over_relaxation_time_1e18_per_ohm_m_s": {"300 K": [0.43, 2.8, null, null], "600 K": [0.4, 2.7, null, null], "900 K": [0.8, 2.5, null, null]}, "conductivity_over_relaxation_time_by_axis_1e18_per_ohm_m_s": {"a": {"300 K": [0.46, 2.9, null, null], "600 K": [0.43, 2.7, null, null], "900 K": [0.88, 2.6, null, null]}, "b": {"300 K": [null, 3.0, null, null], "600 K": [null, 2.8, null, null], "900 K": [0.79, 2.7, null, null]}, "c": {"300 K": [0.39, 2.6, null, null], "600 K": [0.36, 2.5, null, null], "900 K": [0.73, 2.4, null, null]}}, "undoped_seebeck_coefficient_microvolt_per_K": {"300 K": -412, "600 K": -210, "900 K": -147}, "undoped_seebeck_coefficient_with_scattering_by_density_of_states_microvolt_per_K": {"300 K": -509, "600 K": -235, "900 K": -152}, "undoped_seebeck_coefficient_by_axis_microvolt_per_K": {"a": {"300 K": null, "600 K": -126, "900 K": -80}, "b": {"300 K": null, "600 K": null, "900 K": -212}, "c": {"300 K": null, "600 K": -234, "900 K": -163}}, "undoped_conductivity_over_relaxation_time_1e18_per_ohm_m_s": {"300 K": null, "600 K": 0.15, "900 K": 0.67}, "undoped_conductivity_over_relaxation_time_by_axis_1e18_per_ohm_m_s": {"a": {"300 K": null, "600 K": 0.17, "900 K": 0.77}, "b": {"300 K": null, "600 K": null, "900 K": 0.65}, "c": {"300 K": null, "600 K": 0.13, "900 K": 0.61}}, "undoped_carriers_of_each_sign_per_cm3": {"300 K": 4400000000000000.0, "600 K": 3.5e+17, "900 K": 2e+18}, "fermi_level_above_the_conduction_band_bottom_eV": {"300 K": [0.06, 0.23, null, null], "600 K": [0.02, 0.22, null, null], "900 K": [0.03, 0.19, null, null]}, "conductivity_mass_in_electron_masses": {"300 K": [0.065, 0.099, null, null], "600 K": [0.077, 0.1, null, null], "900 K": [0.095, 0.11, null, null]}, "seebeck_mass_in_electron_masses": {"300 K": [0.053, 0.072, null, null], "600 K": [0.06, 0.075, null, null], "900 K": [0.07, 0.08, null, null]}, "highest_power_factor_over_relaxation_time_1e10_W_per_m_K2_s": {"300 K": 0.81, "600 K": 2.3, "900 K": 4.4}, "doping_at_that_power_factor_per_cm3": {"300 K": 1e+18, "600 K": 5e+18, "900 K": 2e+19}, "seebeck_coefficient_at_that_power_factor_microvolt_per_K": {"300 K": -132, "600 K": -122, "900 K": -106}, "gap_of_these_bands_eV": 0.31}, "structure": {"cell": {"a": 4.133, "b": 8.349, "c": 5.893}, "sites": [["Hg", "2a", 0, 0.1431, 0], ["Zn", "2a", 0, 0.6184, 0.0017], ["Se", "2a", 0, 0.3952, 0.7301], ["Se", "2a", 0, 0.864, 0.7813]], "relaxed_in": "r²SCAN+rVV10", "starting_structure": "a calculated one from the Alexandria database"}, "ground_state": {"method": "r²SCAN+rVV10", "program": "dft", "energy_above_hull_meV_per_atom": 24, "magnetic_order": "none"}, "notes_on_the_results": {"notes": ["The undoped crystal's own electrons and holes change the coefficient by 10 μV/K or more up to 10¹⁸ per cm³ at 600 K and up to 10¹⁸ at 900 K, and the second set's often at heavier doping and lower temperature too. Those values hang on the gap, and on giving electrons and holes the same relaxation time. r²SCAN usually makes a gap too narrow.", "The bands have a gap of 0.31 eV, against a gap of 0.38 eV without spin–orbit coupling.", "Within 0.3 eV of their bottom, the conduction bands have minima at Γ (one valley).", "The sums count the calculated bands' states within 1.2 eV of the band edges, with BoltzTraP2's limit on the Fermi function's argument (fd._FD_XMAX) set to 60. For the second set, our script finds the mean squared velocity at each energy in bins of 0.005 meV, on up to eight randomly shifted k-meshes.", "BoltzTraP2 interpolated the bands from 601 k-points that symmetry leaves distinct, and misses further points near the edges by about 1 meV. The crystal's lattice planes lie up to 8.3 Å apart, so each k-point near a band edge was put on a line of 12 across the zone, at right angles to those planes. As a check, the sums were repeated with lines of half as many, and with a Fourier series that is smoother from one line to the next, each time with other random shifts. That changes the given tables of Seebeck coefficients and conductivities by 5% or less, with a coefficient's size taken as at least 86 μV/K and at most 500. Any that it changes by over 5%, or doesn't give, is null, as is an axis's coefficient wherever its conductivity is. So is any mass or power factor that rests on one, or itself changes by over 10%, or whose best doping isn't settled.", "A Seebeck coefficient is also null where the Fermi level would lie over 0.5 eV beyond the gap, which wasn't calculated.", "The remaining notes are on the crystal's structure and ground state.", "Another structure of this formula, one from Alexandria in space group I-42d, lies 7 meV per atom below the crystal.", "In r²SCAN+rVV10, a gap as narrow as this crystal's is often half the real one, or less."]}, "run_times": {"this_property": ["r²SCAN single point, 2 runs (8 atoms): 9 s (48 k-points) and 20 s (210 k-points) on 4 vCPUs (AMD EPYC).", "r²SCAN single point with band energies (8 atoms, 108 k-points, bands at 138 k-points): 14 s on 16 vCPUs (AMD EPYC).", "r²SCAN single point with band energies, 2 runs (8 atoms, 108 k-points, bands at 4 k-points): 14 to 16 s each on 4 vCPUs (AMD EPYC).", "r²SCAN+SOC single point with band energies, 4 runs (8 atoms, 96 k-points): from 17 s (bands at 29 k-points) to 46 s (bands at 87 k-points) on 16 vCPUs (AMD EPYC), summing to 2.0 min.", "r²SCAN+SOC single point with band energies, 2 runs (8 atoms, 96 k-points, bands at 186 k-points): 4.9 to 5.9 min each on 4 vCPUs (Intel Xeon).", "BoltzTraP2, band interpolation and Boltzmann transport, 3 runs (8 atoms, 10 bands): from 25 s to 44 s (both of those: 601 irreducible k-points) on 4 vCPUs (AMD EPYC), summing to 1.8 min.", "BoltzTraP2, band interpolation and search for valleys (8 atoms, 10 bands, 235 irreducible k-points): 9 s on 4 vCPUs (Intel Xeon).", "Together these used 91 vCPU-minutes."]}}